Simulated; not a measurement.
{"formula": "MnZr(BO3)2", "space_group": "R-3", "property": "altermagnetism and spin splitting", "method": {"name": "r²SCAN+U (U = 1.7 eV on Mn)", "program": "dft", "known_error": "Its classing of a given order agreed with a second analysis for all 137 antiferromagnets in our tests, so it is as sure as the calculated order and structure."}, "notes": ["The remaining notes are on the crystal's structure and ground state.", "In our tests on oxides of divalent Mn or Ni, the gap in r²SCAN with a U was mostly too narrow, by up to 1.8 eV.", "r²SCAN+U can choose the wrong magnetic order, or give one to a crystal that really has none."], "values": {"is_altermagnet": false, "largest_spin_moment_within_a_sphere_μB": 4.33}, "structure": {"cell": {"a": 4.829, "c": 15.471}, "sites": [["Mn", "3a", 0, 0, 0], ["Zr", "3b", 0, 0, 0.5], ["B", "6c", 0, 0, 0.2487], ["O", "18f", 0.0137, 0.2917, 0.2478]], "relaxed_in": "r²SCAN+U (U = 1.7 eV on Mn)", "starting_structure": "a calculated one from the Open Quantum Materials Database"}, "ground_state": {"method": "r²SCAN+U", "program": "dft", "energy_above_hull_meV_per_atom": 9, "magnetic_order": "antiferromagnetic"}, "notes_on_the_results": {"notes": ["In the calculated order, spins are opposed in 2/3 of the Mn–Mn pairs at 4.83 Å and in 1/3 at 5.86 Å. The real crystal's pattern can be another.", "It isn't an altermagnet, since a translation takes one spin's atoms to the other's, which makes the two spins' bands the same at every k-point. None of the orders that were searched is one."]}}